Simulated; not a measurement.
{"formula": "Cu5Sc5O13", "space_group": "P1", "property": "orbital make-up of the electronic states", "method": {"name": "r²SCAN, with Löwdin's projections of the states", "program": "our DFT code", "known_error": "In our tests on 61 crystals, our DFT code and VASP agreed within 0.05 eV on a centre and 1 point on a share nine times in ten, but another choice of orbitals often changes a share by 10 to 60% of itself, and typically moves a centre by 0.1 eV, or by 0.3 for an early metal's d and 0.7 for a metal's p."}, "notes": ["Our DFT code projects the states on free atoms' orbitals, made orthogonal by Löwdin's method, and our own script averages over energy, so counts and shares are approximate.", "A shell's centre is the mean energy of the middle 80% of its filled states, over all its element's atoms, and its marks are the means around their 10% and 90% points. Its count includes its share of the bonds, so a formally empty shell has one too.", "What a shell has below the lowest energy that is counted, as in the 2s bands of N, O and F, is left out, so its count can be short.", "Energies are from the valence-band top, and states are counted down to −12 eV. A shell may have gaps between its marks, so its centre is a mean and needn't be a level. Weight in a distant band can pull a mark far out, and the centre too.", "The shares of the highest filled and the lowest empty state are means over any states that are degenerate with them. Those within 0.3 eV can differ, since a flatter band nearby can outweigh that state.", "The rest of the states lies in shells that aren't named, such as most elements' outer s, or in no orbital, as between the atoms. Most metals' empty p shells aren't projected on, so their neighbours' counts and shares take in part of that weight.", "The d shell of Sc is wide enough to take in part of the neighbours' states, so its weight in the filled states can be too high.", "The remaining notes are on the crystal's structure and ground state.", "r²SCAN can choose the wrong magnetic order, or give one to a crystal that really has none."], "caution": "The crystal's structure or ground state is in some doubt; see the notes after the results.", "structure": {"cell": {"a": 5.748, "b": 5.948, "c": 8.702, "alpha": 71.32, "beta": 70.71, "gamma": 81.2}, "sites": [["Cu", "1a", 0, 0, 0], ["Cu", "1a", 0.16, 1.0007, 0.6283], ["Cu", "1a", 0.3537, 0.0085, 0.2411], ["Cu", "1a", 0.5577, 1, 0.8449], ["Cu", "1a", 0.7501, 0.0157, 0.4428], ["Sc", "1a", 0.0619, 0.5141, 0.3305], ["Sc", "1a", 0.2613, 0.4582, 0.9442], ["Sc", "1a", 0.4607, 0.5545, 0.524], ["Sc", "1a", 0.6643, 0.5118, 0.1282], ["Sc", "1a", 0.8616, 0.4602, 0.7379], ["O", "1a", 0.1625, 0.67, 0.7115], ["O", "1a", 0.1643, 0.3328, 0.5536], ["O", "1a", 0.2903, 0.0557, 0.0381], ["O", "1a", 0.3415, 0.3321, 0.1846], ["O", "1a", 0.3866, 0.6872, 0.2847], ["O", "1a", 0.4232, 0.9568, 0.446], ["O", "1a", 0.5272, 0.3358, 0.7482], ["O", "1a", 0.5726, 0.6648, 0.8963], ["O", "1a", 0.7424, 0.3426, 0.3713], ["O", "1a", 0.813, 0.6899, 0.4996], ["O", "1a", 0.8956, 0.0486, 0.8035], ["O", "1a", 0.9147, 0.3235, 0.979], ["O", "1a", 0.9911, 0.6703, 0.0928]], "relaxed_in": "r²SCAN", "starting_structure": "a calculated one from the Materials Project"}, "values": {"filled_shells": {"Cu 3d": {"electrons_per_atom": 9.2, "centre_eV": -3.09, "lower_mark_eV": -5.7, "upper_mark_eV": -1.4}, "Sc 3d": {"electrons_per_atom": 1.2, "centre_eV": -4.03, "lower_mark_eV": -6.0, "upper_mark_eV": -1.9}, "O 2p": {"electrons_per_atom": 5.0, "centre_eV": -3.85, "lower_mark_eV": -6.1, "upper_mark_eV": -1.6}}, "shares_within_0.3_eV_of_the_valence_band_top_percent": {"Cu 3d": 48, "O 2p": 40, "Sc 3d": 3, "the rest": 9}, "shares_within_0.3_eV_of_the_conduction_band_bottom_percent": {"Cu 3d": 45, "O 2p": 44, "Sc 3d": 4, "the rest": 7}, "shares_of_the_highest_filled_state_percent": {"Cu 3d": 48, "O 2p": 40, "Sc 3d": 2, "the rest": 10}, "shares_of_the_lowest_empty_state_percent": {"Cu 3d": 48, "O 2p": 38, "Sc 3d": 3, "the rest": 10}}, "ground_state": {"method": "r²SCAN", "program": "our DFT code", "energy_above_hull_meV_per_atom": 59, "magnetic_order": "ferrimagnetic"}, "notes_on_the_results": {"notes": ["The remaining notes are on the crystal's structure and ground state.", "Without a U, the gap in r²SCAN of a compound with moments on an open d shell can be several times too narrow."]}, "run_times": {"this_property": ["Our DFT code, r²SCAN single point with density of states (23 atoms, 120 k-points, 770-point k-mesh for the density of states, spin-polarised): 6.0 min on 16 vCPUs (AMD EPYC)."]}}